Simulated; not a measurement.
{"formula": "BaSrBiO4", "space_group": "I4mm", "property": "Bader charges", "method": {"name": "r²SCAN, with Bader's analysis of the density", "program": "our DFT code", "known_error": "In our tests on over 100 crystals, our DFT code's and VASP's mean charges of an element differed by 0.01 e in the median, and by about 0.3 e at most, in perchlorates, where our DFT code's match a calculation with all the electrons."}, "notes": ["Sites are numbered by element in the order of the structure's list, and are given only where an element's atoms differ by 0.05 e or more.", "A Bader charge is not an oxidation state: in a salt it's usually smaller, and in an alloy it also counts how the atoms share the space.", "Our own script averages the atoms' charges, and gives any maximum of the density on a bond between two like atoms of a non-metal or metalloid to those atoms.", "Electrons between the atoms, as in an electride, count as an atom's unless the density has a maximum there.", "The values leave out spin–orbit coupling."], "caution": "The crystal's structure or ground state is in some doubt; see the notes after the results.", "structure": {"cell": {"a": 4.323, "c": 13.208}, "sites": [["Ba", "2a", 0, 0, 0], ["Sr", "2a", 0, 0, 0.2936], ["Bi", "2a", 0, 0, 0.6501], ["O", "2a", 0, 0, 0.4761], ["O", "2a", 0, 0, 0.8153], ["O", "4b", 0, 0.5, 0.1552]], "relaxed_in": "r²SCAN", "starting_structure": "a calculated one from the Alexandria database"}, "values": {"mean_charges_e": {"Ba": 1.55, "Sr": 1.62, "Bi": 2.19, "O": -1.34}, "charges_of_unlike_sites_e": {"O1": -1.38, "O2": -1.38, "O3": -1.3}, "mean_basin_volumes_Å3": {"Ba": 24.9, "Sr": 18.8, "Bi": 14.0, "O": 16.4}}, "ground_state": {"method": "r²SCAN", "program": "our DFT code", "energy_above_hull_meV_per_atom": 88, "magnetic_order": "none"}, "notes_on_the_results": {"notes": ["The remaining notes are on the crystal's structure and ground state.", "By the formula's charges, its Bi has a partly filled s shell, so in the real crystal those ions may split into two valences and open a gap. In our tests BaBiO₃, SrBiO₃ and BiO₂ were metals with one Bi site, but had gaps in lower forms with two."]}, "run_times": {"this_property": ["Our DFT code, r²SCAN single point with Bader charges (7 atoms, 800 k-points): 21 s on 4 vCPUs (AMD EPYC)."]}}